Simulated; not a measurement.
{"formula": "CaLaCuGa", "space_group": "F-43m", "property": "plasma frequency and Fermi velocity", "method": {"name": "r²SCAN", "program": "The DFT code and BoltzTraP2 26.3.1", "known_error": "In our tests on 28 metals, its plasma frequencies missed the measured ones by 13% in the median and were mostly too high, most of all in the magnets Fe and FeSn, at 1.7 and 2.6 times the measured."}, "notes": ["BoltzTraP2 interpolated the bands from 195 irreducible k-points. The sums over the Fermi surface are at 300 K, without spin–orbit coupling. The plasma frequency is Drude's, unscreened. All electrons are taken to have one mean free path λ, which isn't calculated. Correlations that make electrons heavier are left out."], "values": {"plasma_frequency_eV": 4.38, "rms_fermi_velocity_1e5_m_per_s": 4.93, "resistivity_times_mean_free_path_1e-16_ohm_m2": 13.9}, "structure": {"cell": {"a": 7.323}, "sites": [["Ca", "4a", 0, 0, 0], ["La", "4b", 0.5, 0.5, 0.5], ["Cu", "4c", 0.25, 0.25, 0.25], ["Ga", "4d", 0.75, 0.75, 0.75]], "relaxed_in": "r²SCAN", "starting_structure": "a calculated one from the Alexandria database"}, "ground_state": {"method": "r²SCAN", "program": "dft", "energy_above_hull_meV_per_atom": 70, "magnetic_order": "none"}, "notes_on_the_results": {"notes": ["On their own k-mesh, these sums have 0.74 states per eV and atom at the Fermi level."]}, "run_times": {"this_property": ["r²SCAN single point with band energies, 5 runs (4 atoms, 432 k-points): from 7 s (bands at 35 k-points) to 33 s (bands at 320 k-points) on 4 vCPUs, summing to 80 s.", "BoltzTraP2, band interpolation and Boltzmann transport, 3 runs (4 atoms): from 7 s (3 bands, 35 irreducible k-points) to 9 s (4 bands, 195 irreducible k-points) on 4 vCPUs (AMD EPYC), summing to 23 s.", "Together these used 6.9 vCPU-minutes."]}}